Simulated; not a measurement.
{"formula": "CuAu5Ge", "space_group": "C2/c", "property": "orbital make-up of the electronic states", "method": {"name": "r²SCAN, with Löwdin's projections of the states", "program": "our DFT code", "known_error": "In our tests on 61 crystals, our DFT code and VASP agreed within 0.05 eV on a centre and 1 point on a share nine times in ten, but another choice of orbitals often changes a share by 10 to 60% of itself, and typically moves a centre by 0.1 eV, or by 0.3 for an early metal's d and 0.7 for a metal's p."}, "notes": ["Our DFT code projects the states on free atoms' orbitals, made orthogonal by Löwdin's method, and our own script averages over energy, so counts and shares are approximate.", "A shell's centre is the mean energy of the middle 80% of its filled states, over all its element's atoms, and its marks are the means around their 10% and 90% points. Its count includes its share of the bonds, so a formally empty shell has one too.", "Energies are from the Fermi level, and states are counted down to −12 eV, or −17 for Ge 4s and Ge 4p. A shell may have gaps between its marks, so its centre is a mean and needn't be a level. Weight in a distant band can pull a mark far out, and the centre too.", "Densities of states are of both spins, and are converged to about 5%, except beside narrow peaks and in dips. Those at the Fermi level are averaged over about 0.1 eV, so beside a steep edge they take in its tail.", "These states are calculated without spin–orbit coupling, which would split Au 5d."], "caution": "Some of these results are doubtful; see the notes after them.", "values": {"filled_shells": {"Cu 3d": {"electrons_per_atom": 9.8, "centre_eV": -2.91, "lower_mark_eV": -4.7, "upper_mark_eV": -2.0}, "Au 5d": {"electrons_per_atom": 9.7, "centre_eV": -4.48, "lower_mark_eV": -6.2, "upper_mark_eV": -2.6}, "Ge 4s": {"electrons_per_atom": 1.6, "centre_eV": -9.15, "lower_mark_eV": -11.0, "upper_mark_eV": -2.0}, "Ge 4p": {"electrons_per_atom": 3.1, "centre_eV": -4.31, "lower_mark_eV": -7.3, "upper_mark_eV": -0.6}}, "states_at_the_fermi_level_per_eV_per_atom": 0.3, "mean_states_per_eV_per_atom_in_ranges_from_the_fermi_level": {"−1.5 to 0 eV": 0.32, "−0.3 to 0 eV": 0.3, "0 to 0.3 eV": 0.25, "0 to 1.5 eV": 0.29}, "shares_at_the_fermi_level_percent": {"Au 5d": 22, "Ge 4p": 21, "Cu 3d": 5, "Ge 4s": 5, "the rest": 47}, "states_at_the_fermi_level_per_eV_per_atom_of_its_element": {"Cu 3d": 0.11, "Au 5d": 0.092, "Ge 4s": 0.11, "Ge 4p": 0.45}}, "structure": {"cell": {"a": 10.503, "b": 5.454, "c": 8.793, "beta": 103.85}, "sites": [["Cu", "4a", 0, 0, 0], ["Au", "4e", 0, 0.2835, 0.25], ["Au", "8f", 0.1386, 0.4011, 0.0053], ["Au", "8f", 0.2254, 0.1728, 0.6752], ["Ge", "4e", 0, 0.7929, 0.25]], "relaxed_in": "r²SCAN", "starting_structure": "a calculated one from the Alexandria database"}, "ground_state": {"method": "r²SCAN", "program": "our DFT code", "energy_above_hull_meV_per_atom": 89, "magnetic_order": "none"}, "notes_on_the_results": {"notes": ["Within 1.5 eV of the Fermi level the density of states, per eV and atom and averaged over about 0.1 eV, is highest (0.40) at the lower end of that range. Within 1.5 eV of the Fermi level it is lowest (0.23) at +0.20 eV.", "The rest of the states lies in shells that aren't named, such as most elements' outer s, or in no orbital, as between the atoms. At the Fermi level it is so large that the named shells are a poor description. Most metals' empty p shells aren't projected on, so their neighbours' counts and shares take in part of that weight."]}, "run_times": {"this_property": ["Our DFT code, r²SCAN single point with density of states (14 atoms, 256 k-points, 1,568-point k-mesh for the density of states): 2.3 min on 16 vCPUs (Intel Xeon)."]}}